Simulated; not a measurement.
{"title": "Selective deposition: Hf(NMe₂)₄ [tetrakis(dimethylamido)hafnium] on a layer of the inhibitor IiPr [1,3-diisopropylimidazol-2-ylidene] on amorphous SiO₂ with 4.1 OH per nm²", "layer": {"each_molecule_binds_by": "IiPr + H* → C₉H₁₇N₂*", "molecules_in_the_full_cell": 1, "molecules_per_nm2": 0.7, "note": "The layer is taken as given here, whether or not it would form and last at a process's temperature."}, "notation": "A star marks what is bound to the surface, and an inhibitor's group is written as its formula in square brackets.", "series": [{"series": "Selective deposition: Hf(NMe₂)₄ [tetrakis(dimethylamido)hafnium] on a layer of IiPr [1,3-diisopropylimidazol-2-ylidene] on each surface", "what_changes": "the surface"}, {"series": "Selective deposition: each precursor on a layer of IiPr [1,3-diisopropylimidazol-2-ylidene] on amorphous SiO₂ with 4.1 OH per nm²", "what_changes": "the precursor"}, {"series": "Selective deposition: Hf(NMe₂)₄ [tetrakis(dimethylamido)hafnium] on a layer of each inhibitor on amorphous SiO₂ with 4.1 OH per nm²", "what_changes": "the inhibitor"}], "method": {"slab": "The slab was cut from a glass that the learned potential PET-MAD-S 1.6 quenched from the melt, and that r²SCAN+rVV10 relaxed to zero stress. Its lower part is held, and the cut bonds there are capped with H or OH. That potential chose which silanols to condense, and annealed the top, and r²SCAN+rVV10 then chose among several forms. Learned potentials proposed the layer's packing. For this record DFT relaxed all but the 34 held atoms of the slab's 128 (Si₂₉C₉H₂₈N₂O₆₀), in a periodic cell of 12.05 by 12.04 Å at 91° (1.45 nm²) that is 30 Å high.", "dft": "Plane-wave PAW DFT, with a cutoff of 540 eV (around which the plane waves fade out), the Γ point alone, Gaussian smearing of 0.01 eV and a dipole correction. Each gas is one molecule in a box, at the same cutoff. Structures were converged on r²SCAN+rVV10's own forces, to 0.05 eV/Å, or at worst 0.1, unless a doubt says otherwise, by our optimiser, in which a learned potential only chooses the next point. Each energy is then a single point with a search for lower electronic states, magnetic ones included. The values in HSE06-D3(BJ), optB88-vdW, rev-vdW-DF2 and ωB97M-V are such single points on r²SCAN+rVV10's structures, and not those methods' own minima or saddles.", "search": "The structures were proposed by the potential PET-MAD (PET-MAD-S 1.6, learned from r²SCAN without spin), with D3(BJ) added. For binding, the whole precursor was dropped on the layer from up to 32 starts, and the lowest were briefly annealed with the layer. A reaction's own start counts as bound too, unless the potential's way in to it has a hump that would hinder it. A lower start behind such a hump is noted, or listed as a reaction if it binds by over 1.8 eV. Each search's energies count from the lowest, in DFT, of a few forms of the layer alone, among them any lower one that it had itself made. These reactions were searched, unless a note says otherwise: up to three sorts with the face itself, at the roomiest places that the layer leaves, and the likeliest of a few sorts of attack on the inhibitor. For each, the precursor was lowered into the layer from up to 32 starts, held with its bonds half made, and annealed. The lowest structures were climbed to saddles, or scanned along those bonds. Where the top was low, the precursor was also drawn back out by stages, to look for a higher point on its way in. DFT then converged the best path's top and its products, but didn't follow the path between them. A saddle has a negative curvature in DFT along the reacting bonds, and may have soft unstable motions besides. Where none was reached, the top is a structure that springs held, without the springs' energy, which can lie above or below the true saddle. Where the way in has a top too, the values are for the one whose free energy at 500 K is estimated to be higher, and each rate takes whichever is higher by its own method and temperature. A second learned potential also annealed some of the best structures, and its structure is used where DFT found that clearly lower. A lower pose or path, or another reaction altogether, may exist.", "states": "All of these are r²SCAN+rVV10's, unless a key names another method. An atom's number is its place in the cell, and a bonded neighbour is any atom within about 1.3 times the sum of the covalent radii, which at a saddle can be a mere contact. Energies count from the surface before the step, with any arriving gas far away. A slab's gap and edges are those of the whole thin slab at its k-points, surface states and underside included, so they aren't the material's own. The dipole is the whole cell's, and is positive where its positive end is on top. The room above a site is the mean distance to the inhibitors' nearest heavy atom from points 1.5, 3 and 4.5 Å above it, each counted up to 6 Å. Positions are those of the precursor and the atoms that hold it, with the vacuum along +z.", "rates": "Rates are by transition-state theory, from each named method's energies on r²SCAN+rVV10's structures, with a value for each temperature. The spread is the range of the methods' logarithms. rev-vdW-DF2 and optB88-vdW are close kin, so their agreement shows little. Gases are ideal, with their translation, rigid rotation, symmetry number and spin. Estimated vibrations come from a rule of ours, which turns a gas's rigid motions into soft vibrations and is fitted to calculated ones, so their prefactors are only typical ones. On 919 calculated states, most of them outside that fit, it misses the free energy's thermal part by 12% on average (about 13-fold in a rate at 280 °C), and by far more with bulky ligands, so it's shifted to match a like calculated state where there is one. For a bulky precursor that is bonded or reacting on an insulator's layer, that shift instead comes from fits of ours to how tightly its structure is held, made on about 4,000 calculated states. With each face left out in turn, they miss those states' thermal part by 5% on average (about threefold in a rate at 250 °C). They're less sure in the most crowded states, and at a top that is no saddle. Every site is taken to cover 0.2 nm², to match the calculated one, to ignore its neighbours and to trap each molecule that strikes it while it's empty. Desorption follows from that by detailed balance. “At once” marks a constant over kT/h, about 10¹³ s⁻¹, where this theory fails and no spread is given. A reaction's rate is how fast an unreacted site is converted for good, if that were its only reaction. A product can fall back until its by-product leaves, or until a further step uses it up, which is assumed to take a second. Only the time that a site spends unreacted is counted, so a rate can exceed that step's. The rate includes the wait for a molecule, so it can't exceed the collisions, and methods that all reach that limit may still differ on the barrier. Tunnelling, other conformers and a weakly bound molecule's free gliding are left out, so the spread isn't the whole error. These are single steps on an ideal face, and not rates of growth."}, "known_errors": ["This method's transition states missed our check against measurements: r²SCAN+rVV10 put 18 of 19, mostly of small molecules on silicon and metals, lower against the gas than experiments do, and was off by 0.38 eV on average (76% of their mean size, or 3.7 decades in a rate at 250 °C), and rev-vdW-DF2 by 0.30 eV (59%). A second check judged r²SCAN+rVV10's mean errors by pass marks that we fixed beforehand. Its measurements are mostly of small molecules, and its desorptions mostly of weakly bound ones, near 200 K. The 55 free-energy barriers to desorption from metals were 22% off, mostly too high, which passes, but is no better than guessing one value for all (rev-vdW-DF2 was 30% off, mostly too low, and misses). Without Au and Ag r²SCAN+rVV10's error is 32%, which would miss. The 31 on bare oxides and graphite were 18% off, which passes (rev-vdW-DF2 was 29% off, and misses). The 20 prefactors of desorption were 1.5 decades off, mostly too high, which only just passes, but is no better than guessing one value for all. The 16 free-energy barriers to a first reaction on metals were 26% off, mostly too low, which misses (rev-vdW-DF2 was 26% off, mostly too low, and misses). The 14 free-energy barriers to a layer's decomposition on metals were 51% off, mostly too high, which misses, and is no better than guessing one value for all (rev-vdW-DF2 was 50% off, and misses). The worst was four times too high, in a perfect layer that left its fragments no free site, and 3 more layers gave no value. The 10 chances that a precursor reacts at a collision were 4.2 decades off, too high in 8, which misses, and is no better than guessing one value for all (rev-vdW-DF2 was 4.0 decades off, too high in 8, and misses). About half of those references are our estimates from the dose that saturates a face, whereas the calculation is for its best site. The 12 chances that H₂ or CH₄ reacts at a collision with a metal were 1.6 decades off, too high in 12, which passes (rev-vdW-DF2 was 1.0 decades off, too high in 10, and passes). The 43 full layers' densities were 27% off, which misses. On metals the outcome was right for 42 of 43 molecules that react on heating, and 18 of 27 that leave whole, which misses. Another 5 of its slowest cases hadn't ended. No rate was checked for a precursor of Mo, Ru or Hf, on a native oxide, or for any precursor on a layer.", "The layer is one packing in a small periodic cell, on an ideal slab, and a missing molecule repeats in every cell. A real layer has a range of gaps, and boundaries and dirt, and can spread aside to make room. A co-reactant can also change it, as by hydrolysing a silane's remaining ligands. So these numbers don't say whether a real film grows. No barrier in a layer has been checked against a measurement.", "Forty cases on layers were searched again, from another seed and with twice the effort. In r²SCAN+rVV10, 76 bound states moved by 0.06 eV on average (5% of the binding), and three were lower by 0.2 to 0.9 eV. 126 reactions' tops moved by 0.15 eV (13% of their mean distance from the gas's level): 12 were lower by 0.2 to 1.3 eV, and 14 higher by 0.2 to 1.0. So the fastest rate at 250 °C moved over a hundredfold on 17 of 75 faces. Both searches share their potentials and their rules for sites, and can miss the same path.", "Outside the rates, energies are electronic ones, extrapolated to no smearing, with no zero-point, thermal or entropy terms and no spin–orbit coupling. They hold for this slab and coverage, and the slab's size wasn't varied for this case.", "These are calculated steps on ideal slabs, and no forecast of whether or where a film grows, even where the methods agree. A rule that we built on such steps called 22 of 50 published cases of selective deposition rightly (44%), where always saying “no selectivity” gets 25.", "The SiO₂ slab isn't in its lowest form. The values here count from the slab as it was prepared, unless they say otherwise."], "doubts": ["This is one patch of 1.5 nm² of one glass, whose sites differ from each other and from other patches'. It has strained small rings, and hollows about 5 Å deep."], "on_the_full_layer": {"the_layer_alone": {"room_above_the_roomiest_site_Å": 6.0, "gap_eV": {"r²SCAN+rVV10": 4.85, "HSE06-D3(BJ)": 6.14}, "band_edges_from_the_vacuum_eV": {"r²SCAN+rVV10": {"highest_filled": -6.34, "lowest_empty": -1.49}, "HSE06-D3(BJ)": {"highest_filled": -7.2, "lowest_empty": -1.06}}, "dipole_e_Å": 0.16}, "binding": {"doubts": ["Some of these results are doubtful; see the notes after them."], "value": {"quantity": "adsorption energy of the whole precursor, which is negative where it binds", "eV": {"r²SCAN+rVV10": -1.51, "HSE06-D3(BJ)": -1.4, "optB88-vdW": -1.61, "rev-vdW-DF2": -1.23, "ωB97M-V": -1.55}, "agreement": "The slab's 5 methods with dispersion agree on the sign, and span 0.38 eV, or 25% of r²SCAN+rVV10's value."}, "held_by": "bonding of its Hf to the face's O and hydrogen bonding of its N to the face's H", "shortest_distances_Å": {"its N to the face's H": 1.53, "its Hf to the face's O": 2.27}, "height_of_its_Hf_above_the_undisturbed_layer's_highest_heavy_atom_Å": -0.1, "bader_charge_of_the_bound_molecule_e": 0.08, "changes_among_the_surface's_own_bonds": "O98–H99 parted", "notes_on_the_results": {"doubts": ["A proton of the surface has already moved in the bound state, from which no path was searched, so a barrier from it is an upper limit, and a rate that waits on it a lower one."]}}, "reactions": [{"sort": "exchange of its NMe₂ with the face's O–H", "equation": "O–H* + Hf(NMe₂)₄ → O–Hf(NMe₂)₃* + HNMe₂"}], "not_searched": ["No attack on the inhibitor was searched, since none of the usual sorts suits it and this precursor."], "rates": {"celsius": [150, 250, 350], "gas_pressure_Pa": 10, "log10_collisions_with_a_site_per_second": [4.1, 4.1, 4.0], "the_whole_molecule": {"vibrations": "estimated", "entropy_of_adsorption_J_per_mol_K_at_250_C_and_1_bar": -271, "desorption": {"log10_prefactor_per_second_at_250_C": 22.0, "arrhenius_activation_energy_eV_at_250_C": {"r²SCAN+rVV10": 1.42, "rev-vdW-DF2": 1.13, "optB88-vdW": 1.52, "HSE06-D3(BJ)": 1.31, "ωB97M-V": 1.46}, "log10_rate_constant_per_second": {"r²SCAN+rVV10": [5.1, 8.4, 10.6], "rev-vdW-DF2": [8.5, 11.1, 12.8], "optB88-vdW": [3.9, 7.4, 9.7], "HSE06-D3(BJ)": [6.4, 9.4, 11.4], "ωB97M-V": [4.6, 8.0, 10.2], "spread": [4.6, 3.7, 3.1]}}, "log10_share_of_sites_taken_if_it_did_not_react": {"r²SCAN+rVV10": [-1.0, -4.3, -6.5], "rev-vdW-DF2": [-4.4, -7.0, -8.8], "optB88-vdW": [-0.2, -3.3, -5.7], "HSE06-D3(BJ)": [-2.3, -5.3, -7.4], "ωB97M-V": [-0.6, -3.9, -6.2], "spread": [4.2, 3.7, 3.1]}}, "reactions": [{"equation": "O–H* + Hf(NMe₂)₄ → O–Hf(NMe₂)₃* + HNMe₂"}]}}, "run_times": ["annealing of the layer with the learned potential PET-MAD and D3(BJ) (128 atoms): 462 s on 16 vCPUs (AMD EPYC).", "search for the precursor's poses on the layer with the learned potential PET-MAD and D3(BJ) (165 atoms): 617 s on 16 vCPUs (Intel Xeon).", "search for the precursor's reaction in the layer with the learned potential PET-MAD and D3(BJ) (165 atoms): 3,891 s on 16 vCPUs (AMD EPYC).", "r²SCAN+rVV10 relaxation of a molecule in the DFT code, with the learned potential PET-MAD choosing the steps (37 atoms): 101 s on 16 vCPUs (AMD EPYC).", "r²SCAN+rVV10 single point of a molecule in the DFT code, with a search for lower electronic states (37 atoms): 54 s on 16 vCPUs (AMD EPYC).", "r²SCAN+rVV10 relaxation, with the learned potential PET-MAD choosing the steps, 6 runs (128 to 165 atoms): 58 to 272 s each on 16 vCPUs (AMD EPYC, Intel Xeon).", "anneals by molecular dynamics, and relaxations with a learned potential, and not DFT, 2 runs (165 atoms): 126 to 138 s each on one shared H100.", "r²SCAN+rVV10 single point, with a search for lower electronic states, 5 runs (128 to 165 atoms): 131 to 408 s each on 16 vCPUs (AMD EPYC, Intel Xeon).", "r²SCAN+rVV10 search for a saddle in the DFT code, with the learned potential PET-MAD choosing the steps, 2 runs (165 atoms): 298 to 681 s each on 16 vCPUs (AMD EPYC, Intel Xeon).", "r²SCAN+rVV10 relaxation of a molecule in the DFT code, with the learned potential PET-MAD choosing the steps (10 atoms): 20 s on 8 vCPUs (AMD EPYC).", "r²SCAN+rVV10 single point of a molecule in the DFT code, with a search for lower electronic states (10 atoms): 21 s on 8 vCPUs (AMD EPYC).", "rev-vdW-DF2 single point, with a search for lower electronic states (128 atoms): 64 s on 16 vCPUs (AMD EPYC).", "optB88-vdW single point, with a search for lower electronic states (128 atoms): 60 s on 16 vCPUs (Intel Xeon).", "HSE06-D3(BJ) single point, with a search for lower electronic states (128 atoms): 195 s on 16 vCPUs (AMD EPYC).", "ωB97M-V single point, with a search for lower electronic states (128 atoms): 566 s on 16 vCPUs (AMD EPYC).", "rev-vdW-DF2 single point of a molecule in the DFT code, with a search for lower electronic states (37 atoms): 31 s on 16 vCPUs (AMD EPYC).", "optB88-vdW single point of a molecule in the DFT code, with a search for lower electronic states (37 atoms): 23 s on 16 vCPUs (AMD EPYC).", "HSE06-D3(BJ) single point of a molecule in the DFT code, with a search for lower electronic states (37 atoms): 22 s on one H200.", "ωB97M-V single point of a molecule in the DFT code, with a search for lower electronic states (37 atoms): 55 s on one H200.", "rev-vdW-DF2 single point of a molecule in the DFT code, with a search for lower electronic states (10 atoms): 14 s on 8 vCPUs (AMD EPYC).", "optB88-vdW single point of a molecule in the DFT code, with a search for lower electronic states (10 atoms): 15 s on 8 vCPUs (AMD EPYC).", "HSE06-D3(BJ) single point of a molecule in the DFT code, with a search for lower electronic states (10 atoms): 18 s on 8 vCPUs (AMD EPYC).", "ωB97M-V single point of a molecule in the DFT code, with a search for lower electronic states (10 atoms): 42 s on 8 vCPUs (AMD EPYC).", "rev-vdW-DF2 single points on 4 structures in the DFT code, with a search for lower electronic states (165 atoms): 255 s on 16 vCPUs (AMD EPYC).", "optB88-vdW single points on 4 structures in the DFT code, with a search for lower electronic states (165 atoms): 401 s on 16 vCPUs (AMD EPYC).", "HSE06-D3(BJ) single points on 4 structures in the DFT code, with a search for lower electronic states (165 atoms): 988 s on 16 vCPUs (AMD EPYC).", "ωB97M-V single points on 4 structures in the DFT code, with a search for lower electronic states (165 atoms): 6,728 s on 16 vCPUs (Intel Xeon)."]}